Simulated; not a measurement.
{"formula": "AcBi2O4Br", "space_group": "P4/mmm", "property": "relaxed structure and formation energy", "method": {"name": "r²SCAN", "program": "dft", "known_error": "On oxides and halides in our tests, it missed measured formation enthalpies by 0.07 eV per atom and volumes by 1% on average."}, "notes": ["A learned potential took the relaxation's first steps, and DFT finished it. No distortion of lower symmetry was looked for, except any that an order of spins or orbitals brings, so the crystal may be unstable against one.", "The values with spin–orbit coupling rest on a further run, with no atom moved. All the others leave it out. In our tests on four compounds of Pb, formation energies lay 0.12 eV per atom below measured enthalpies on average without the coupling, and 0.03 below with it.", "The hull is built from a list of measured and predicted phases of these elements, in the same method. Most of those were relaxed by a learned potential and then loosely by DFT, which in a few left the potential's cell as it was.", "Without spin–orbit coupling, which lowers free atoms of Tl, Pb, Bi and Po, the cohesive energy is too high.", "Our list of phases has no other structure of this formula, so none was compared.", "Actinium has no stable isotope, so this crystal is radioactive.", "The gap in r²SCAN is typically 20 to 30% too narrow, by our tests.", "With spin–orbit coupling a gap in r²SCAN is usually too narrow, so it needn't be nearer the real one than the gap without."], "values": {"formation_energy_eV_per_atom": -2.086, "energy_above_hull_meV_per_atom": 0, "cohesive_energy_eV_per_atom": 4.68, "band_gap_eV": 1.52, "gap_is_direct": false, "least_direct_gap_eV": 2.08, "density_g_per_cm3": 8.5, "volume_Å3_per_atom": 19.26, "magnetic_order": "none", "formation_energy_with_spin_orbit_eV_per_atom": -1.973, "band_gap_with_spin_orbit_eV": 1.32, "least_direct_gap_with_spin_orbit_eV": 1.81, "dimensions_of_bonding": 3, "is_polar": false, "nearest_neighbours_Å": {"Bi–O": 2.27, "Ac–O": 2.57, "Bi–Br": 3.55}, "neighbours": {"Bi": "4 O at 2.27 Å and 4 Br at 3.55 Å", "Ac": "8 O at 2.57 Å [AcO₈ cube]", "O": "2 Bi at 2.27 Å (125° apart) and 2 Ac at 2.57 Å", "Br": "8 Bi at 3.55 Å"}, "shortest_distances_of_other_pairs_Å": {"Bi–Ac": 3.88}, "lowest_mixture_of_other_formulas": [{"formula": "Ac3Bi5O12", "space_group": "I-43m", "share_of_atoms": 0.5, "formation_energy_eV_per_atom": -2.236, "structure_is_by_analogy": true}, {"formula": "Bi4O5Br2", "space_group": "P2_1", "share_of_atoms": 0.275, "formation_energy_eV_per_atom": -1.297, "structure_is_from": "the Materials Project"}, {"formula": "Ac2BiO3Br3", "space_group": "C2/m", "share_of_atoms": 0.225, "formation_energy_eV_per_atom": -2.637, "structure_is_from": "our own calculations"}], "energy_above_that_mixture_meV_per_atom": -18}, "structure": {"cell": {"a": 4.022, "c": 9.524}, "sites": [["Bi", "2g", 0, 0, 0.2777], ["Ac", "1c", 0.5, 0.5, 0], ["O", "4i", 0, 0.5, 0.1681], ["Br", "1d", 0.5, 0.5, 0.5]], "relaxed_in": "r²SCAN", "before_relaxation": {"source": "a calculated one from the Alexandria database", "space_group": "P4/mmm", "cell": {"a": 4.058, "c": 9.61}, "sites": [["Bi", "2g", 0, 0, 0.2761], ["Ac", "1c", 0.5, 0.5, 0], ["O", "4i", 0, 0.5, 0.166], ["Br", "1d", 0.5, 0.5, 0.5]]}}, "notes_on_the_results": {"notes": ["Through its 4 O and 4 Br, Bi shares faces with 5 Bi, edges with 4 Bi and 4 Ac, and corners with 8 Bi. Through its 8 O, Ac shares edges with 8 Bi and 4 Ac.", "The formation energy is relative to rhombohedral Bi, fcc Ac, O₂ molecules and solid Br₂.", "The relaxed crystal is itself among the listed phases, one built by analogy with a form of PrBi₂O₄Br.", "No moments survive from a start with parallel spins.", "The band gap is indirect, from R to Γ. The least direct gap lies at Γ."]}, "run_times": {"relaxation_and_ground_state": ["The learned potential PET-MAD, first guess at the structure, which DFT may not use (8 atoms): 15 s on 4 vCPUs (AMD EPYC).", "r²SCAN single point, 2 runs (8 atoms): 4 s (36 k-points) and 15 s (64 k-points, spin-polarised) on 4 vCPUs (Intel Xeon).", "r²SCAN relaxation, 2 runs (8 atoms): 32 s (64 k-points, 6 steps) and 64 s (256 k-points, 5 steps) on 4 vCPUs (Intel Xeon).", "r²SCAN single point with band energies, 2 runs (8 atoms, 64 k-points): 8 s (bands at 7 k-points) and 15 s (bands at 55 k-points) on 4 vCPUs (Intel Xeon).", "r²SCAN+SOC single point with band energies (8 atoms, 36 k-points, bands at 12 k-points): 38 s on 4 vCPUs (Intel Xeon).", "r²SCAN+SOC single point with band energies (8 atoms, 36 k-points, with a search for the band edges over many further k-points): 34 s on 16 vCPUs (AMD EPYC).", "Together these used 22 vCPU-minutes."]}}